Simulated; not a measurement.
{"material": "amorphous La₀.₈Ti₀.₂O₁.₆ on GaN", "family": "amorphous insulators on GaN and silicon carbide", "design": {"channel": "GaN", "host": "La", "guest": "Ti", "share": 0.2, "nitrogen": 0}, "what": "one periodic stack of amorphous La₀.₈Ti₀.₂O₁.₆ and GaN(0001), with two interfaces", "formula": "Ga120La32Ti8H18N120O73", "method": "Quenched from the melt with the learned potential PET-MAD, and partly relaxed in r²SCAN with the channel's inner planes held. The barriers use this stack's line-up, HSE06 edges for the channel, and dielectric-dependent PBE0 edges for the vibrating glass. The channel is two mirrored halves, whose backs are capped with hydrogen and face each other across a gap.", "check_against_measurements": {"summary": "Barriers for holes were compared with 18 photoemission values from three groups, mostly of simple oxides on GaN. A change of insulator within one group's values was 0.63 eV off, against 1.03 eV for predicting no change, but among the metal oxides alone it was hardly better than predicting no change. Barriers for electrons failed the same check (1.6 eV off, no better than no change), and oxynitrides, the interface's own dipole and the other properties are unchecked.", "properties": {"barrier for holes": {"bar": "missed, with an error in a change of 0.63 eV, where 0.5 was allowed and predicting no change gives 1.03", "least_change_taken_as_resolved": "0.65 eV"}}, "failed": {"barrier for electrons": "an error in a change of 1.63 eV, against a bar of 0.50 and 1.60 for predicting no change"}}, "known_limit": "Against 12 measured cases on GaN and SiC, ten of this method's conduction edges were within about 0.8 eV, as often high as low. MgO's was about 3 eV too low, and that of an oxide of Al and Ti 1.5 eV too high. So a change in the barrier for electrons between insulators was no better than predicting none.", "caveats": ["By our own rule, a cell is partly crystallised if its cations' strongest Bragg peak is over half a perfect crystal's. Glassy ones have 0.15 to 0.4 of it, and some lie between.", "The hybrid's gaps of these glasses can miss those of real films by about 2 eV either way. Silica's is 9.9 eV against a measured 8.9 (Afanas'ev and Stesmans, 2000), and MgO's barriers on GaN are 2.3 eV for holes and 0.1 for electrons, against a measured 1.2 and 2.8 (Supardan and colleagues, 2019)."], "against_photoemission": "This very pair wasn't compared. In the check's La₂O₃ on GaN, the barrier for holes is 0.97 eV below one group's measured value. This design may miss by another amount.", "quench_ps": 13.8, "partly_crystallised": false, "strongest_bragg_peak_of_the_cations": 0.227, "barriers_ev": {"electrons": 1.883, "holes": 0.418}, "r2scan_gap_at_one_k_point_ev": 2.32, "largest_force_left_ev_angstrom": 0.518, "structure_from_learned_potential": {"lattice_angstrom": [[9.567, 5.524, 0.0], [-9.567, 5.524, 0.0], [0.0, 0.0, 48.275]], "sites_fractional": [["Ga", 0.0116, 0.5078, 0.581], ["Ga", 0.1715, 0.8409, 0.5744], ["Ga", 0.9941, 0.0024, 0.5835], ["Ga", 0.1641, 0.3333, 0.5833], ["Ga", 0.3352, 0.6675, 0.5725], ["Ga", 0.3269, 0.1673, 0.5837], ["Ga", 0.5057, 0.5087, 0.5813], ["Ga", 0.6725, 0.8358, 0.5727], ["Ga", 0.4912, 0.9949, 0.5822], ["Ga", 0.6568, 0.3264, 0.5834], ["Ga", 0.839, 0.6633, 0.5834], ["Ga", 0.8327, 0.1765, 0.5817], ["N", 0.1728, 0.6751, 0.5654], ["N", 0.3345, 0.0079, 0.5667], ["N", 0.1608, 0.1653, 0.5688], ["N", 0.3353, 0.5007, 0.5676], ["N", 0.5036, 0.8342, 0.5669], ["N", 0.4953, 0.3363, 0.5693], ["N", 0.6762, 0.67, 0.5674], ["N", 0.833, 0.0077, 0.5673], ["N", 0.6582, 0.1615, 0.5684], ["N", 0.8337, 0.4953, 0.5695], ["N", 0.9995, 0.834, 0.5693], ["N", 0.0032, 0.3382, 0.5677], ["Ga", 0.165, 0.6661, 0.5249], ["Ga", 0.3353, 0.0034, 0.5264], ["Ga", 0.1665, 0.1665, 0.5284], ["Ga", 0.3331, 0.4967, 0.5266], ["Ga", 0.5008, 0.8358, 0.5253], ["Ga", 0.4994, 0.3326, 0.5283], ["Ga", 0.6677, 0.6645, 0.5264], ["Ga", 0.8364, 0.0041, 0.5265], ["Ga", 0.6661, 0.1667, 0.528], ["Ga", 0.8325, 0.4982, 0.5284], ["Ga", 0.9977, 0.8335, 0.5273], ["Ga", 0.0009, 0.3337, 0.5276], ["N", 0.0, 0.5, 0.5141], ["N", 0.1667, 0.8333, 0.5141], ["N", 0.0, 0.0, 0.5141], ["N", 0.1667, 0.3333, 0.5141], ["N", 0.3333, 0.6667, 0.5141], ["N", 0.3333, 0.1667, 0.5141], ["N", 0.5, 0.5, 0.5141], ["N", 0.6667, 0.8333, 0.5141], ["N", 0.5, 0.0, 0.5141], ["N", 0.6667, 0.3333, 0.5141], ["N", 0.8333, 0.6667, 0.5141], ["N", 0.8333, 0.1667, 0.5141], ["Ga", 0.0, 0.5, 0.4736], ["Ga", 0.1667, 0.8333, 0.4736], ["Ga", 0.0, 0.0, 0.4736], ["Ga", 0.1667, 0.3333, 0.4736], ["Ga", 0.3333, 0.6667, 0.4736], ["Ga", 0.3333, 0.1667, 0.4736], ["Ga", 0.5, 0.5, 0.4736], ["Ga", 0.6667, 0.8333, 0.4736], ["Ga", 0.5, 0.0, 0.4736], ["Ga", 0.6667, 0.3333, 0.4736], ["Ga", 0.8333, 0.6667, 0.4736], ["Ga", 0.8333, 0.1667, 0.4736], ["N", 0.1667, 0.6667, 0.4603], ["N", 0.3333, 1.0, 0.4603], ["N", 0.1667, 0.1667, 0.4603], ["N", 0.3333, 0.5, 0.4603], ["N", 0.5, 0.8333, 0.4603], ["N", 0.5, 0.3333, 0.4603], ["N", 0.6667, 0.6667, 0.4603], ["N", 0.8333, 1.0, 0.4603], ["N", 0.6667, 0.1667, 0.4603], ["N", 0.8333, 0.5, 0.4603], ["N", 0.0, 0.8333, 0.4603], ["N", 1.0, 0.3333, 0.4603], ["Ga", 0.1667, 0.6667, 0.4198], ["Ga", 0.3333, 1.0, 0.4198], ["Ga", 0.1667, 0.1667, 0.4198], ["Ga", 0.3333, 0.5, 0.4198], ["Ga", 0.5, 0.8333, 0.4198], ["Ga", 0.5, 0.3333, 0.4198], ["Ga", 0.6667, 0.6667, 0.4198], ["Ga", 0.8333, 1.0, 0.4198], ["Ga", 0.6667, 0.1667, 0.4198], ["Ga", 0.8333, 0.5, 0.4198], ["Ga", 0.0, 0.8333, 0.4198], ["Ga", 1.0, 0.3333, 0.4198], ["N", 0.0, 0.5, 0.4065], ["N", 0.1667, 0.8333, 0.4065], ["N", 0.0, 0.0, 0.4065], ["N", 0.1667, 0.3333, 0.4065], ["N", 0.3333, 0.6667, 0.4065], ["N", 0.3333, 0.1667, 0.4065], ["N", 0.5, 0.5, 0.4065], ["N", 0.6667, 0.8333, 0.4065], ["N", 0.5, 0.0, 0.4065], ["N", 0.6667, 0.3333, 0.4065], ["N", 0.8333, 0.6667, 0.4065], ["N", 0.8333, 0.1667, 0.4065], ["Ga", 0.0, 0.5, 0.366], ["Ga", 0.1667, 0.8333, 0.366], ["Ga", 0.0, 0.0, 0.366], ["Ga", 0.1667, 0.3333, 0.366], ["Ga", 0.3333, 0.6667, 0.366], ["Ga", 0.3333, 0.1667, 0.366], ["Ga", 0.5, 0.5, 0.366], ["Ga", 0.6667, 0.8333, 0.366], ["Ga", 0.5, 0.0, 0.366], ["Ga", 0.6667, 0.3333, 0.366], ["Ga", 0.8333, 0.6667, 0.366], ["Ga", 0.8333, 0.1667, 0.366], ["N", 0.1667, 0.6667, 0.3527], ["N", 0.3333, 1.0, 0.3527], ["N", 0.1667, 0.1667, 0.3527], ["N", 0.3333, 0.5, 0.3527], ["N", 0.5, 0.8333, 0.3527], ["N", 0.5, 0.3333, 0.3527], ["N", 0.6667, 0.6667, 0.3527], ["N", 0.8333, 1.0, 0.3527], ["N", 0.6667, 0.1667, 0.3527], ["N", 0.8333, 0.5, 0.3527], ["N", 0.0, 0.8333, 0.3527], ["N", 1.0, 0.3333, 0.3527], ["H", 0.3333, 1.0, 0.3316], ["H", 0.1667, 0.1667, 0.3316], ["H", 0.3333, 0.5, 0.3316], ["H", 0.5, 0.8333, 0.3316], ["H", 0.6667, 0.6667, 0.3316], ["H", 0.6667, 0.1667, 0.3316], ["H", 0.8333, 0.5, 0.3316], ["H", 0.0, 0.8333, 0.3316], ["H", 1.0, 0.3333, 0.3316], ["Ga", 0.0019, 0.5003, 0.0091], ["Ga", 0.168, 0.8313, 0.0036], ["Ga", 0.9945, 0.9893, 0.0001], ["Ga", 0.1791, 0.3445, 0.999], ["Ga", 0.3366, 0.6743, 0.9988], ["Ga", 0.3333, 0.1598, 0.9973], ["Ga", 0.5058, 0.4951, 0.0001], ["Ga", 0.6597, 0.8223, 0.9995], ["Ga", 0.5154, 0.0029, 0.9988], ["Ga", 0.6713, 0.3334, 0.0001], ["Ga", 0.8326, 0.6657, 0.004], ["Ga", 0.8397, 0.1645, 0.9986], ["N", 0.1694, 0.6652, 0.015], ["N", 0.3407, 0.9979, 0.0123], ["N", 0.1648, 0.1651, 0.011], ["N", 0.3437, 0.508, 0.0128], ["N", 0.502, 0.8344, 0.0139], ["N", 0.4995, 0.3256, 0.0126], ["N", 0.6651, 0.6622, 0.0147], ["N", 0.8297, 0.9939, 0.0122], ["N", 0.677, 0.1707, 0.013], ["N", 0.835, 0.4999, 0.0154], ["N", 0.0015, 0.8313, 0.0153], ["N", 0.0056, 0.3334, 0.0128], ["Ga", 0.1696, 0.6683, 0.0555], ["Ga", 0.3361, 0.0015, 0.0533], ["Ga", 0.1669, 0.1663, 0.0526], ["Ga", 0.3353, 0.5018, 0.0534], ["Ga", 0.5004, 0.8339, 0.0537], ["Ga", 0.4993, 0.332, 0.0534], ["Ga", 0.6652, 0.6664, 0.0546], ["Ga", 0.8323, 0.9986, 0.0532], ["Ga", 0.6678, 0.1668, 0.0535], ["Ga", 0.8315, 0.4996, 0.0557], ["Ga", 0.0002, 0.8339, 0.0551], ["Ga", 0.0005, 0.3303, 0.0545], ["N", 0.0, 0.5, 0.0671], ["N", 0.1667, 0.8333, 0.0671], ["N", 0.0, 0.0, 0.0671], ["N", 0.1667, 0.3333, 0.0671], ["N", 0.3333, 0.6667, 0.0671], ["N", 0.3333, 0.1667, 0.0671], ["N", 0.5, 0.5, 0.0671], ["N", 0.6667, 0.8333, 0.0671], ["N", 0.5, 0.0, 0.0671], ["N", 0.6667, 0.3333, 0.0671], ["N", 0.8333, 0.6667, 0.0671], ["N", 0.8333, 0.1667, 0.0671], ["Ga", 0.0, 0.5, 0.1076], ["Ga", 0.1667, 0.8333, 0.1076], ["Ga", 0.0, 0.0, 0.1076], ["Ga", 0.1667, 0.3333, 0.1076], ["Ga", 0.3333, 0.6667, 0.1076], ["Ga", 0.3333, 0.1667, 0.1076], ["Ga", 0.5, 0.5, 0.1076], ["Ga", 0.6667, 0.8333, 0.1076], ["Ga", 0.5, 0.0, 0.1076], ["Ga", 0.6667, 0.3333, 0.1076], ["Ga", 0.8333, 0.6667, 0.1076], ["Ga", 0.8333, 0.1667, 0.1076], ["N", 0.1667, 0.6667, 0.1209], ["N", 0.3333, 1.0, 0.1209], ["N", 0.1667, 0.1667, 0.1209], ["N", 0.3333, 0.5, 0.1209], ["N", 0.5, 0.8333, 0.1209], ["N", 0.5, 0.3333, 0.1209], ["N", 0.6667, 0.6667, 0.1209], ["N", 0.8333, 1.0, 0.1209], ["N", 0.6667, 0.1667, 0.1209], ["N", 0.8333, 0.5, 0.1209], ["N", 0.0, 0.8333, 0.1209], ["N", 1.0, 0.3333, 0.1209], ["Ga", 0.1667, 0.6667, 0.1614], ["Ga", 0.3333, 1.0, 0.1614], ["Ga", 0.1667, 0.1667, 0.1614], ["Ga", 0.3333, 0.5, 0.1614], ["Ga", 0.5, 0.8333, 0.1614], ["Ga", 0.5, 0.3333, 0.1614], ["Ga", 0.6667, 0.6667, 0.1614], ["Ga", 0.8333, 1.0, 0.1614], ["Ga", 0.6667, 0.1667, 0.1614], ["Ga", 0.8333, 0.5, 0.1614], ["Ga", 0.0, 0.8333, 0.1614], ["Ga", 1.0, 0.3333, 0.1614], ["N", 0.0, 0.5, 0.1747], ["N", 0.1667, 0.8333, 0.1747], ["N", 0.0, 0.0, 0.1747], ["N", 0.1667, 0.3333, 0.1747], ["N", 0.3333, 0.6667, 0.1747], ["N", 0.3333, 0.1667, 0.1747], ["N", 0.5, 0.5, 0.1747], ["N", 0.6667, 0.8333, 0.1747], ["N", 0.5, 0.0, 0.1747], ["N", 0.6667, 0.3333, 0.1747], ["N", 0.8333, 0.6667, 0.1747], ["N", 0.8333, 0.1667, 0.1747], ["Ga", 0.0, 0.5, 0.2152], ["Ga", 0.1667, 0.8333, 0.2152], ["Ga", 0.0, 0.0, 0.2152], ["Ga", 0.1667, 0.3333, 0.2152], ["Ga", 0.3333, 0.6667, 0.2152], ["Ga", 0.3333, 0.1667, 0.2152], ["Ga", 0.5, 0.5, 0.2152], ["Ga", 0.6667, 0.8333, 0.2152], ["Ga", 0.5, 0.0, 0.2152], ["Ga", 0.6667, 0.3333, 0.2152], ["Ga", 0.8333, 0.6667, 0.2152], ["Ga", 0.8333, 0.1667, 0.2152], ["N", 0.1667, 0.6667, 0.2285], ["N", 0.3333, 1.0, 0.2285], ["N", 0.1667, 0.1667, 0.2285], ["N", 0.3333, 0.5, 0.2285], ["N", 0.5, 0.8333, 0.2285], ["N", 0.5, 0.3333, 0.2285], ["N", 0.6667, 0.6667, 0.2285], ["N", 0.8333, 1.0, 0.2285], ["N", 0.6667, 0.1667, 0.2285], ["N", 0.8333, 0.5, 0.2285], ["N", 0.0, 0.8333, 0.2285], ["N", 1.0, 0.3333, 0.2285], ["H", 0.3333, 1.0, 0.2496], ["H", 0.1667, 0.1667, 0.2496], ["H", 0.3333, 0.5, 0.2496], ["H", 0.5, 0.8333, 0.2496], ["H", 0.6667, 0.6667, 0.2496], ["H", 0.6667, 0.1667, 0.2496], ["H", 0.8333, 0.5, 0.2496], ["H", 0.0, 0.8333, 0.2496], ["H", 1.0, 0.3333, 0.2496], ["O", 0.8762, 0.1741, 0.9605], ["O", 0.6329, 0.6131, 0.7799], ["La", 0.4489, 0.748, 0.8565], ["La", 0.2646, 0.708, 0.6476], ["O", 0.2756, 0.1294, 0.7721], ["O", 0.253, 0.7293, 0.72], ["La", 0.8531, 0.6045, 0.7667], ["Ti", 0.7499, 0.312, 0.8228], ["La", 0.4144, 0.0764, 0.8006], ["La", 0.7089, 0.2952, 0.7165], ["La", 0.1229, 0.6627, 0.8962], ["O", 0.9636, 0.9789, 0.8494], ["La", 0.1744, 0.4773, 0.709], ["O", 0.9397, 0.9755, 0.6195], ["O", 0.8225, 0.659, 0.7216], ["O", 0.3081, 0.1242, 0.96], ["O", 0.5341, 0.4842, 0.9614], ["O", 0.1207, 0.5128, 0.7993], ["O", 0.326, 0.7009, 0.9616], ["O", 0.2162, 0.3809, 0.9618], ["O", 0.089, 0.7466, 0.7755], ["La", 0.4193, 0.5937, 0.938], ["O", 0.3901, 0.5451, 0.8853], ["O", 0.085, 0.9613, 0.7084], ["La", 0.6061, 0.6175, 0.7112], ["La", 0.6666, 0.964, 0.7751], ["La", 0.0786, 0.6849, 0.8238], ["O", 0.6682, 0.3813, 0.911], ["O", 0.3711, 0.5117, 0.8225], ["O", 0.0346, 0.7599, 0.8652], ["O", 0.5108, 0.3288, 0.8077], ["O", 0.3063, 0.1912, 0.6753], ["O", 0.8203, 0.6652, 0.9659], ["La", 0.4927, 0.9063, 0.7126], ["La", 0.3558, 0.9512, 0.9381], ["La", 0.1662, 0.0446, 0.8762], ["O", 0.6329, 0.3037, 0.6209], ["O", 0.8347, 0.2009, 0.6188], ["O", 0.4178, 0.108, 0.8967], ["La", 0.1006, 0.0099, 0.6549], ["Ti", 0.7007, 0.7078, 0.8118], ["La", 0.4751, 0.1069, 0.6517], ["O", 0.1965, 0.8573, 0.6634], ["O", 0.8866, 0.2822, 0.8334], ["O", 0.7308, 0.2328, 0.6731], ["O", 0.1824, 0.5539, 0.8559], ["O", 0.8435, 0.4865, 0.8093], ["O", 0.885, 0.7789, 0.8053], ["Ti", 0.1808, 0.4284, 0.8244], ["Ti", 0.2073, 0.4057, 0.8846], ["O", 0.0715, 0.5608, 0.6166], ["O", 0.3439, 0.5521, 0.6763], ["La", 0.2757, 0.7062, 0.7691], ["O", 0.3363, 0.5474, 0.7475], ["O", 0.9457, 0.052, 0.9059], ["O", 0.1485, 0.2888, 0.7982], ["O", 0.9474, 0.0844, 0.6759], ["Ti", 0.9954, 0.7893, 0.9464], ["Ti", 0.6939, 0.5239, 0.9413], ["O", 0.6607, 0.8455, 0.7296], ["La", 0.0683, 0.0411, 0.802], ["O", 0.3266, 0.8271, 0.8211], ["O", 0.6427, 0.8346, 0.8169], ["O", 0.3069, 0.1427, 0.6211], ["Ti", 0.6906, 0.6302, 0.6429], ["La", 0.7634, 0.0131, 0.6489], ["La", 0.8611, 0.1003, 0.8649], ["O", 0.5116, 0.3836, 0.733], ["O", 0.1956, 0.3562, 0.6197], ["O", 0.2498, 0.2749, 0.8995], ["La", 0.816, 0.7597, 0.8784], ["Ti", 0.6002, 0.2216, 0.8915], ["O", 0.8357, 0.6419, 0.6217], ["O", 0.9296, 0.6073, 0.9267], ["O", 0.4185, 0.9225, 0.6161], ["O", 0.7561, 0.14, 0.7374], ["La", 0.3615, 0.3833, 0.648], ["O", 0.2745, 0.1091, 0.8352], ["O", 0.4792, 0.1068, 0.706], ["O", 0.1034, 0.8888, 0.9166], ["O", 0.678, 0.8751, 0.8804], ["O", 0.6705, 0.1747, 0.7966], ["O", 0.0519, 0.5523, 0.6765], ["O", 0.6219, 0.7858, 0.9622], ["O", 0.5566, 0.0205, 0.9611], ["La", 0.8673, 0.3511, 0.9344], ["O", 0.1377, 0.8016, 0.9657], ["O", 0.9338, 0.4581, 0.7413], ["O", 0.6811, 0.6422, 0.9171], ["O", 0.4504, 0.9367, 0.7634], ["O", 0.723, 0.3787, 0.9637], ["La", 0.9153, 0.0258, 0.7214], ["O", 0.5157, 0.9167, 0.6666], ["La", 0.969, 0.2998, 0.7688], ["La", 0.8614, 0.4104, 0.642], ["La", 0.3107, 0.1516, 0.7218], ["O", 0.7229, 0.7751, 0.6639], ["O", 0.3558, 0.7946, 0.9001], ["La", 0.3966, 0.4038, 0.7746], ["O", 0.9736, 0.9431, 0.9619], ["O", 0.7219, 0.1611, 0.903], ["O", 0.6275, 0.2721, 0.8543], ["O", 0.6255, 0.4952, 0.6684], ["O", 0.6571, 0.6104, 0.8453], ["O", 0.5369, 0.5678, 0.6183], ["O", 0.0899, 0.4269, 0.9086], ["La", 0.1322, 0.1679, 0.9411], ["La", 0.057, 0.734, 0.7041], ["O", 0.1343, 0.2908, 0.854], ["La", 0.4629, 0.3766, 0.8482], ["La", 0.7308, 0.9663, 0.9331], ["O", 0.9062, 0.0532, 0.7741], ["O", 0.0838, 0.2598, 0.7322]]}, "structure_after_r2scan": {"lattice_angstrom": [[9.567, 5.524, 0.0], [-9.567, 5.524, 0.0], [0.0, 0.0, 48.275]], "sites_fractional": [["Ga", 0.0102, 0.5085, 0.5804], ["Ga", 0.1891, 0.842, 0.5813], ["Ga", 0.9917, 0.9978, 0.5835], ["Ga", 0.1594, 0.3307, 0.583], ["Ga", 0.3321, 0.671, 0.5759], ["Ga", 0.3244, 0.1679, 0.5835], ["Ga", 0.502, 0.508, 0.5814], ["Ga", 0.6748, 0.8357, 0.5736], ["Ga", 0.4826, 0.991, 0.5801], ["Ga", 0.6539, 0.326, 0.5826], ["Ga", 0.8397, 0.6625, 0.5847], ["Ga", 0.8295, 0.1722, 0.5815], ["N", 0.1704, 0.6729, 0.565], ["N", 0.3336, 0.0129, 0.5656], ["N", 0.1577, 0.1641, 0.5686], ["N", 0.332, 0.5024, 0.5684], ["N", 0.5049, 0.8337, 0.5673], ["N", 0.4932, 0.3374, 0.5689], ["N", 0.6759, 0.6688, 0.5679], ["N", 0.8335, 0.0072, 0.5665], ["N", 0.655, 0.1593, 0.5683], ["N", 0.8312, 0.4944, 0.5693], ["N", 0.0069, 0.832, 0.5714], ["N", 0.9984, 0.3361, 0.5677], ["Ga", 0.1656, 0.6674, 0.5257], ["Ga", 0.3327, 0.0021, 0.5266], ["Ga", 0.1658, 0.1661, 0.5285], ["Ga", 0.3325, 0.4982, 0.5275], ["Ga", 0.5003, 0.8346, 0.5259], ["Ga", 0.4983, 0.3323, 0.5284], ["Ga", 0.6683, 0.6645, 0.527], ["Ga", 0.8363, 0.0037, 0.5265], ["Ga", 0.6653, 0.1661, 0.528], ["Ga", 0.8324, 0.4987, 0.5286], ["Ga", 0.0014, 0.8332, 0.5293], ["Ga", 0.0004, 0.3338, 0.5278], ["N", 0.0, 0.5, 0.5141], ["N", 0.1667, 0.8333, 0.5141], ["N", 0.0, 0.0, 0.5141], ["N", 0.1667, 0.3333, 0.5141], ["N", 0.3333, 0.6667, 0.5141], ["N", 0.3333, 0.1667, 0.5141], ["N", 0.5, 0.5, 0.5141], ["N", 0.6667, 0.8333, 0.5141], ["N", 0.5, 0.0, 0.5141], ["N", 0.6667, 0.3333, 0.5141], ["N", 0.8333, 0.6667, 0.5141], ["N", 0.8333, 0.1667, 0.5141], ["Ga", 0.0, 0.5, 0.4736], ["Ga", 0.1667, 0.8333, 0.4736], ["Ga", 0.0, 0.0, 0.4736], ["Ga", 0.1667, 0.3333, 0.4736], ["Ga", 0.3333, 0.6667, 0.4736], ["Ga", 0.3333, 0.1667, 0.4736], ["Ga", 0.5, 0.5, 0.4736], ["Ga", 0.6667, 0.8333, 0.4736], ["Ga", 0.5, 0.0, 0.4736], ["Ga", 0.6667, 0.3333, 0.4736], ["Ga", 0.8333, 0.6667, 0.4736], ["Ga", 0.8333, 0.1667, 0.4736], ["N", 0.1667, 0.6667, 0.4603], ["N", 0.3333, 1.0, 0.4603], ["N", 0.1667, 0.1667, 0.4603], ["N", 0.3333, 0.5, 0.4603], ["N", 0.5, 0.8333, 0.4603], ["N", 0.5, 0.3333, 0.4603], ["N", 0.6667, 0.6667, 0.4603], ["N", 0.8333, 1.0, 0.4603], ["N", 0.6667, 0.1667, 0.4603], ["N", 0.8333, 0.5, 0.4603], ["N", 0.0, 0.8333, 0.4603], ["N", 1.0, 0.3333, 0.4603], ["Ga", 0.1667, 0.6667, 0.4198], ["Ga", 0.3333, 1.0, 0.4198], ["Ga", 0.1667, 0.1667, 0.4198], ["Ga", 0.3333, 0.5, 0.4198], ["Ga", 0.5, 0.8333, 0.4198], ["Ga", 0.5, 0.3333, 0.4198], ["Ga", 0.6667, 0.6667, 0.4198], ["Ga", 0.8333, 1.0, 0.4198], ["Ga", 0.6667, 0.1667, 0.4198], ["Ga", 0.8333, 0.5, 0.4198], ["Ga", 0.0, 0.8333, 0.4198], ["Ga", 1.0, 0.3333, 0.4198], ["N", 0.0, 0.5, 0.4065], ["N", 0.1667, 0.8333, 0.4065], ["N", 0.0, 0.0, 0.4065], ["N", 0.1667, 0.3333, 0.4065], ["N", 0.3333, 0.6667, 0.4065], ["N", 0.3333, 0.1667, 0.4065], ["N", 0.5, 0.5, 0.4065], ["N", 0.6667, 0.8333, 0.4065], ["N", 0.5, 0.0, 0.4065], ["N", 0.6667, 0.3333, 0.4065], ["N", 0.8333, 0.6667, 0.4065], ["N", 0.8333, 0.1667, 0.4065], ["Ga", 0.0, 0.5, 0.366], ["Ga", 0.1667, 0.8333, 0.366], ["Ga", 0.0, 0.0, 0.366], ["Ga", 0.1667, 0.3333, 0.366], ["Ga", 0.3333, 0.6667, 0.366], ["Ga", 0.3333, 0.1667, 0.366], ["Ga", 0.5, 0.5, 0.366], ["Ga", 0.6667, 0.8333, 0.366], ["Ga", 0.5, 0.0, 0.366], ["Ga", 0.6667, 0.3333, 0.366], ["Ga", 0.8333, 0.6667, 0.366], ["Ga", 0.8333, 0.1667, 0.366], ["N", 0.1667, 0.6667, 0.3527], ["N", 0.3333, 1.0, 0.3527], ["N", 0.1667, 0.1667, 0.3527], ["N", 0.3333, 0.5, 0.3527], ["N", 0.5, 0.8333, 0.3527], ["N", 0.5, 0.3333, 0.3527], ["N", 0.6667, 0.6667, 0.3527], ["N", 0.8333, 1.0, 0.3527], ["N", 0.6667, 0.1667, 0.3527], ["N", 0.8333, 0.5, 0.3527], ["N", 0.0, 0.8333, 0.3527], ["N", 1.0, 0.3333, 0.3527], ["H", 0.3333, 1.0, 0.3316], ["H", 0.1667, 0.1667, 0.3316], ["H", 0.3333, 0.5, 0.3316], ["H", 0.5, 0.8333, 0.3316], ["H", 0.6667, 0.6667, 0.3316], ["H", 0.6667, 0.1667, 0.3316], ["H", 0.8333, 0.5, 0.3316], ["H", 0.0, 0.8333, 0.3316], ["H", 1.0, 0.3333, 0.3316], ["Ga", 0.0011, 0.5013, 0.0084], ["Ga", 0.1675, 0.8322, 0.0026], ["Ga", 0.9945, 0.9912, 0.0005], ["Ga", 0.1778, 0.3448, 0.9992], ["Ga", 0.3363, 0.6739, 0.9983], ["Ga", 0.3307, 0.1617, 0.997], ["Ga", 0.506, 0.4968, 0.9998], ["Ga", 0.6591, 0.8236, 0.9991], ["Ga", 0.5111, 0.0026, 0.9979], ["Ga", 0.6695, 0.3347, 1.0], ["Ga", 0.8316, 0.6673, 0.004], ["Ga", 0.837, 0.1638, 0.9982], ["N", 0.1691, 0.6665, 0.0147], ["N", 0.3387, 0.9994, 0.0122], ["N", 0.1637, 0.1664, 0.0116], ["N", 0.3432, 0.5081, 0.0129], ["N", 0.5007, 0.8356, 0.0136], ["N", 0.4981, 0.3267, 0.0126], ["N", 0.6642, 0.6637, 0.0149], ["N", 0.829, 0.9946, 0.0125], ["N", 0.6745, 0.1704, 0.0126], ["N", 0.8345, 0.5013, 0.0154], ["N", 0.0017, 0.8323, 0.0153], ["N", 0.0036, 0.3337, 0.0128], ["Ga", 0.1696, 0.6686, 0.055], ["Ga", 0.3359, 0.0015, 0.0529], ["Ga", 0.1668, 0.1665, 0.0526], ["Ga", 0.3355, 0.5021, 0.0531], ["Ga", 0.5002, 0.8341, 0.0533], ["Ga", 0.499, 0.332, 0.0531], ["Ga", 0.6649, 0.6666, 0.0544], ["Ga", 0.8319, 0.9985, 0.0531], ["Ga", 0.6673, 0.1665, 0.053], ["Ga", 0.8315, 0.4998, 0.0554], ["Ga", 0.0004, 0.834, 0.0548], ["Ga", 0.0003, 0.3305, 0.0541], ["N", 0.0, 0.5, 0.0671], ["N", 0.1667, 0.8333, 0.0671], ["N", 0.0, 0.0, 0.0671], ["N", 0.1667, 0.3333, 0.0671], ["N", 0.3333, 0.6667, 0.0671], ["N", 0.3333, 0.1667, 0.0671], ["N", 0.5, 0.5, 0.0671], ["N", 0.6667, 0.8333, 0.0671], ["N", 0.5, 0.0, 0.0671], ["N", 0.6667, 0.3333, 0.0671], ["N", 0.8333, 0.6667, 0.0671], ["N", 0.8333, 0.1667, 0.0671], ["Ga", 0.0, 0.5, 0.1076], ["Ga", 0.1667, 0.8333, 0.1076], ["Ga", 0.0, 0.0, 0.1076], ["Ga", 0.1667, 0.3333, 0.1076], ["Ga", 0.3333, 0.6667, 0.1076], ["Ga", 0.3333, 0.1667, 0.1076], ["Ga", 0.5, 0.5, 0.1076], ["Ga", 0.6667, 0.8333, 0.1076], ["Ga", 0.5, 0.0, 0.1076], ["Ga", 0.6667, 0.3333, 0.1076], ["Ga", 0.8333, 0.6667, 0.1076], ["Ga", 0.8333, 0.1667, 0.1076], ["N", 0.1667, 0.6667, 0.1209], ["N", 0.3333, 1.0, 0.1209], ["N", 0.1667, 0.1667, 0.1209], ["N", 0.3333, 0.5, 0.1209], ["N", 0.5, 0.8333, 0.1209], ["N", 0.5, 0.3333, 0.1209], ["N", 0.6667, 0.6667, 0.1209], ["N", 0.8333, 1.0, 0.1209], ["N", 0.6667, 0.1667, 0.1209], ["N", 0.8333, 0.5, 0.1209], ["N", 0.0, 0.8333, 0.1209], ["N", 1.0, 0.3333, 0.1209], ["Ga", 0.1667, 0.6667, 0.1614], ["Ga", 0.3333, 1.0, 0.1614], ["Ga", 0.1667, 0.1667, 0.1614], ["Ga", 0.3333, 0.5, 0.1614], ["Ga", 0.5, 0.8333, 0.1614], ["Ga", 0.5, 0.3333, 0.1614], ["Ga", 0.6667, 0.6667, 0.1614], ["Ga", 0.8333, 1.0, 0.1614], ["Ga", 0.6667, 0.1667, 0.1614], ["Ga", 0.8333, 0.5, 0.1614], ["Ga", 0.0, 0.8333, 0.1614], ["Ga", 1.0, 0.3333, 0.1614], ["N", 0.0, 0.5, 0.1747], ["N", 0.1667, 0.8333, 0.1747], ["N", 0.0, 0.0, 0.1747], ["N", 0.1667, 0.3333, 0.1747], ["N", 0.3333, 0.6667, 0.1747], ["N", 0.3333, 0.1667, 0.1747], ["N", 0.5, 0.5, 0.1747], ["N", 0.6667, 0.8333, 0.1747], ["N", 0.5, 0.0, 0.1747], ["N", 0.6667, 0.3333, 0.1747], ["N", 0.8333, 0.6667, 0.1747], ["N", 0.8333, 0.1667, 0.1747], ["Ga", 0.0, 0.5, 0.2152], ["Ga", 0.1667, 0.8333, 0.2152], ["Ga", 0.0, 0.0, 0.2152], ["Ga", 0.1667, 0.3333, 0.2152], ["Ga", 0.3333, 0.6667, 0.2152], ["Ga", 0.3333, 0.1667, 0.2152], ["Ga", 0.5, 0.5, 0.2152], ["Ga", 0.6667, 0.8333, 0.2152], ["Ga", 0.5, 0.0, 0.2152], ["Ga", 0.6667, 0.3333, 0.2152], ["Ga", 0.8333, 0.6667, 0.2152], ["Ga", 0.8333, 0.1667, 0.2152], ["N", 0.1667, 0.6667, 0.2285], ["N", 0.3333, 1.0, 0.2285], ["N", 0.1667, 0.1667, 0.2285], ["N", 0.3333, 0.5, 0.2285], ["N", 0.5, 0.8333, 0.2285], ["N", 0.5, 0.3333, 0.2285], ["N", 0.6667, 0.6667, 0.2285], ["N", 0.8333, 1.0, 0.2285], ["N", 0.6667, 0.1667, 0.2285], ["N", 0.8333, 0.5, 0.2285], ["N", 0.0, 0.8333, 0.2285], ["N", 1.0, 0.3333, 0.2285], ["H", 0.3333, 1.0, 0.2496], ["H", 0.1667, 0.1667, 0.2496], ["H", 0.3333, 0.5, 0.2496], ["H", 0.5, 0.8333, 0.2496], ["H", 0.6667, 0.6667, 0.2496], ["H", 0.6667, 0.1667, 0.2496], ["H", 0.8333, 0.5, 0.2496], ["H", 0.0, 0.8333, 0.2496], ["H", 1.0, 0.3333, 0.2496], ["O", 0.8667, 0.1697, 0.9602], ["O", 0.5925, 0.6022, 0.7748], ["La", 0.4157, 0.7488, 0.8549], ["La", 0.2374, 0.7148, 0.6494], ["O", 0.2303, 0.1217, 0.7704], ["O", 0.2234, 0.7438, 0.7158], ["La", 0.826, 0.6158, 0.7675], ["Ti", 0.7147, 0.3022, 0.8214], ["La", 0.3669, 0.0615, 0.7989], ["La", 0.6881, 0.3204, 0.716], ["La", 0.0984, 0.6639, 0.8961], ["O", 0.9299, 0.9761, 0.8484], ["La", 0.1452, 0.4806, 0.7098], ["O", 0.9132, 0.9576, 0.6181], ["O", 0.7643, 0.597, 0.7208], ["O", 0.2994, 0.1291, 0.96], ["O", 0.5336, 0.4886, 0.9616], ["O", 0.0948, 0.5161, 0.7988], ["O", 0.3213, 0.6893, 0.9612], ["O", 0.2103, 0.3779, 0.9621], ["O", 0.0589, 0.7745, 0.7793], ["La", 0.4113, 0.5825, 0.9374], ["O", 0.3613, 0.5538, 0.8866], ["O", 0.0387, 0.9502, 0.7081], ["La", 0.5552, 0.6072, 0.7142], ["La", 0.6301, 0.9616, 0.7743], ["La", 0.052, 0.6808, 0.8245], ["O", 0.6635, 0.391, 0.9112], ["O", 0.3359, 0.5057, 0.8208], ["O", 0.9959, 0.7533, 0.8652], ["O", 0.4613, 0.3159, 0.8057], ["O", 0.2777, 0.1935, 0.6749], ["O", 0.8168, 0.6746, 0.9665], ["La", 0.4641, 0.9124, 0.7104], ["La", 0.3478, 0.9675, 0.9352], ["La", 0.1284, 0.0352, 0.8756], ["O", 0.626, 0.3009, 0.6196], ["O", 0.8145, 0.1825, 0.6186], ["O", 0.4039, 0.1298, 0.8956], ["La", 0.0766, 0.0137, 0.6545], ["Ti", 0.6365, 0.6837, 0.809], ["La", 0.4694, 0.1416, 0.6538], ["O", 0.1455, 0.8471, 0.6622], ["O", 0.8557, 0.2784, 0.8318], ["O", 0.7102, 0.2527, 0.6741], ["O", 0.1511, 0.5527, 0.8556], ["O", 0.8095, 0.4638, 0.8023], ["O", 0.8232, 0.763, 0.8067], ["Ti", 0.1481, 0.4246, 0.8242], ["Ti", 0.1822, 0.4075, 0.8849], ["O", 0.0664, 0.5597, 0.6161], ["O", 0.3308, 0.5663, 0.6779], ["La", 0.228, 0.7057, 0.7658], ["O", 0.32, 0.5685, 0.7454], ["O", 0.9285, 0.0569, 0.9055], ["O", 0.1055, 0.2798, 0.7987], ["O", 0.9166, 0.0868, 0.6744], ["Ti", 0.9907, 0.794, 0.9467], ["Ti", 0.6965, 0.534, 0.9406], ["O", 0.6355, 0.8566, 0.7269], ["La", 0.0247, 0.0247, 0.8007], ["O", 0.2926, 0.8225, 0.8205], ["O", 0.5871, 0.8164, 0.8142], ["O", 0.2983, 0.1379, 0.6205], ["Ti", 0.6681, 0.6125, 0.6433], ["La", 0.7345, 0.9913, 0.6476], ["La", 0.8381, 0.1052, 0.8649], ["O", 0.4415, 0.3742, 0.7306], ["O", 0.1672, 0.3345, 0.6199], ["O", 0.2301, 0.2803, 0.8993], ["La", 0.7736, 0.7488, 0.8729], ["Ti", 0.5863, 0.2359, 0.8903], ["O", 0.8142, 0.6209, 0.6224], ["O", 0.9151, 0.6083, 0.9282], ["O", 0.342, 0.8648, 0.6073], ["O", 0.7352, 0.1671, 0.7392], ["La", 0.3344, 0.394, 0.6504], ["O", 0.2302, 0.0904, 0.8339], ["O", 0.4627, 0.121, 0.7052], ["O", 0.097, 0.8926, 0.9166], ["O", 0.6526, 0.8773, 0.8796], ["O", 0.6194, 0.1502, 0.7994], ["O", 0.0194, 0.544, 0.6757], ["O", 0.6203, 0.7898, 0.9623], ["O", 0.543, 0.0189, 0.9602], ["La", 0.8487, 0.3425, 0.934], ["O", 0.1377, 0.8055, 0.9648], ["O", 0.9601, 0.4971, 0.7412], ["O", 0.6727, 0.6475, 0.9167], ["O", 0.413, 0.9327, 0.7601], ["O", 0.7186, 0.3844, 0.9641], ["La", 0.8889, 0.0399, 0.7212], ["O", 0.4876, 0.9332, 0.6618], ["La", 0.9352, 0.3068, 0.7701], ["La", 0.8554, 0.4014, 0.6406], ["La", 0.2737, 0.1357, 0.7216], ["O", 0.7018, 0.7623, 0.6628], ["O", 0.3279, 0.8122, 0.8969], ["La", 0.3407, 0.3906, 0.773], ["O", 0.9749, 0.9475, 0.9627], ["O", 0.6979, 0.1624, 0.9014], ["O", 0.608, 0.291, 0.8535], ["O", 0.5832, 0.473, 0.6678], ["O", 0.602, 0.593, 0.8433], ["O", 0.5184, 0.5631, 0.6183], ["O", 0.0629, 0.4243, 0.9088], ["La", 0.1168, 0.1685, 0.9405], ["La", 0.0087, 0.7196, 0.7024], ["O", 0.1086, 0.2905, 0.8543], ["La", 0.4146, 0.3566, 0.8464], ["La", 0.7103, 0.96, 0.9312], ["O", 0.8674, 0.0448, 0.7727], ["O", 0.0631, 0.2699, 0.7339]]}, "definitions": "The barrier for holes is the channel's valence edge less the insulator's, and that for electrons is the insulator's conduction edge less the channel's. By our own rule, the glass's valence edge passes over one filled level for every 20 anions, which in oxides usually puts it 0.2 to 0.7 eV under the highest, and with nitrogen can put it further. Its conduction edge passes over up to as many empty levels that are spread over fewer than ten atoms.", "run_times": ["r²SCAN and HSE06 on the channel's crystal (4 atoms): 11 s on 16 vCPUs (Intel Xeon).", "melt, quench and vibrations of the glass with PET-MAD, 6 runs (91 atoms): 893 to 1,368 s each on 4 vCPUs (AMD EPYC, Intel Xeon).", "r²SCAN relaxation of the glass in the DFT code, 6 runs (91 atoms): 183 to 804 s each on 16 vCPUs (AMD EPYC, Intel Xeon).", "levels of the glass in the DFT code, once with HSE06 and twice with dielectric-dependent PBE0, 6 runs (91 atoms): 216 to 385 s each on 16 vCPUs (AMD EPYC).", "melt and quench of the insulator on the channel with PET-MAD, 10 runs (281 atoms): 567 to 2,138 s each on 16 vCPUs (AMD EPYC, Intel Xeon).", "r²SCAN relaxation of the stack in the DFT code, 10 runs (371 atoms): 647 to 1,999 s each on 16 vCPUs (AMD EPYC, Intel Xeon)."]}